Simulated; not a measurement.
{"formula": "SnC5ONH4SCl", "space_group": "P-1", "property": "orbital make-up of the electronic states", "method": {"name": "r²SCAN+rVV10, with Löwdin's projections of the states", "program": "our DFT code", "known_error": "In our tests on 61 crystals, our DFT code and VASP agreed within 0.05 eV on a centre and 1 point on a share nine times in ten, but another choice of orbitals often changes a share by 10 to 60% of itself, and typically moves a centre by 0.1 eV, or by 0.3 for an early metal's d and 0.7 for a metal's p."}, "notes": ["Our DFT code projects the states on free atoms' orbitals, made orthogonal by Löwdin's method, and our own script averages over energy, so counts and shares are approximate.", "A shell's centre is the mean energy of the middle 80% of its filled states, over all its element's atoms, and its marks are the means around their 10% and 90% points. Its count includes its share of the bonds, so a formally empty shell has one too.", "What a shell has below the lowest energy that is counted, as in the 2s bands of N, O and F, is left out, so its count can be short.", "Energies are from the valence-band top, and states are counted down to −12 eV, or −17 for Sn 5s. A shell may have gaps between its marks, so its centre is a mean and needn't be a level. Weight in a distant band can pull a mark far out, and the centre too.", "The shares of the highest filled and the lowest empty state are means over any states that are degenerate with them. Those within 0.3 eV can differ, since a flatter band nearby can outweigh that state.", "The rest of the states lies in shells that aren't named, such as most elements' outer s, or in no orbital, as between the atoms.", "These states are calculated without spin–orbit coupling, which would split Sn 5p.", "The remaining notes are on the crystal's structure and ground state.", "In a crystal of molecules, the gap in r²SCAN+rVV10 was typically 35 to 45% narrower than by G₀W₀ in our tests."], "values": {"filled_shells": {"N 2p": {"electrons_per_atom": 2.3, "centre_eV": -6.94, "lower_mark_eV": -9.4, "upper_mark_eV": -2.1}, "H 1s": {"electrons_per_atom": 0.6, "centre_eV": -6.33, "lower_mark_eV": -9.2, "upper_mark_eV": -4.3}, "Sn 5s": {"electrons_per_atom": 1.8, "centre_eV": -4.42, "lower_mark_eV": -9.4, "upper_mark_eV": -0.5}, "Sn 5p": {"electrons_per_atom": 1.3, "centre_eV": -2.65, "lower_mark_eV": -6.6, "upper_mark_eV": -0.6}, "C 2p": {"electrons_per_atom": 2.6, "centre_eV": -5.39, "lower_mark_eV": -9.2, "upper_mark_eV": -1.8}, "O 2p": {"electrons_per_atom": 4.5, "centre_eV": -4.03, "lower_mark_eV": -8.8, "upper_mark_eV": -1.3}, "S 3p": {"electrons_per_atom": 4.2, "centre_eV": -2.62, "lower_mark_eV": -6.1, "upper_mark_eV": -0.4}, "Cl 3p": {"electrons_per_atom": 5.5, "centre_eV": -2.41, "lower_mark_eV": -4.2, "upper_mark_eV": -1.2}}, "shares_within_0.3_eV_of_the_valence_band_top_percent": {"S 3p": 38, "Sn 5s": 16, "Cl 3p": 13, "C 2p": 12, "Sn 5p": 8, "O 2p": 7, "N 2p": 4, "the rest": 2}, "shares_within_0.3_eV_of_the_conduction_band_bottom_percent": {"C 2p": 60, "N 2p": 20, "O 2p": 6, "Sn 5p": 4, "S 3p": 4, "the rest": 6}, "shares_of_the_highest_filled_state_percent": {"S 3p": 39, "Sn 5s": 16, "C 2p": 15, "Cl 3p": 10, "Sn 5p": 7, "O 2p": 7, "N 2p": 4, "the rest": 2}, "shares_of_the_lowest_empty_state_percent": {"C 2p": 57, "N 2p": 20, "O 2p": 6, "S 3p": 6, "Sn 5p": 4, "the rest": 6}}, "structure": {"cell": {"a": 5.775, "b": 7.457, "c": 9.275, "alpha": 79.6, "beta": 74.41, "gamma": 83.49}, "sites": [["N", "2i", 0.1293, 0.0284, 0.176], ["H", "2i", 0.1049, 0.3572, 0.8821], ["H", "2i", 0.3265, 0.6206, 0.9692], ["H", "2i", 0.3916, 0.1273, 0.9876], ["H", "2i", 0.4544, 0.8339, 0.7276], ["Sn", "2i", 0.2219, 0.7202, 0.4354], ["C", "2i", 0.0426, 0.2691, 0.989], ["C", "2i", 0.1055, 0.9691, 0.741], ["C", "2i", 0.2026, 0.1437, 0.0443], ["C", "2i", 0.1976, 0.7202, 0.9283], ["C", "2i", 0.2693, 0.8379, 0.7943], ["O", "2i", 0.2978, 0.9097, 0.22], ["S", "2i", 0.194, 0.1244, 0.5785], ["Cl", "2i", 0.1833, 0.4606, 0.2947]], "relaxed_in": "r²SCAN+rVV10", "starting_structure": "a measured one from the Crystallography Open Database"}, "ground_state": {"method": "r²SCAN+rVV10", "program": "our DFT code", "energy_above_hull_meV_per_atom": 376, "magnetic_order": "none"}, "run_times": {"this_property": ["Our DFT code, r²SCAN+rVV10 single point with density of states (28 atoms, 60 k-points, 560-point k-mesh for the density of states): 1.9 min on 16 vCPUs (Intel Xeon)."]}}